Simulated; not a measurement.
{"formula": "V5Ru2", "space_group": "C2/m", "property": "Mössbauer parameters", "of": {"nucleus": "99Ru"}, "method": {"name": "r²SCAN", "program": "dft", "known_error": "In our tests its isomer shifts missed 11 measured ones by 0.06 mm/s on average, of a range of 1.9."}, "notes": ["The parameters are for atoms at rest. Velocities are for the γ ray of 89.4 keV. The coupling is eQVzz, for the excited level's tabulated quadrupole moment Q of +231 mb (Stone, IAEA, INDC(NDS)-0833, 2021).", "The isomer shift is against Ru metal, from the density at the nucleus by a straight line that is fitted to the measured shifts of 11 sites. Four of those are complex ions, which we calculated in salts of our own choice. We haven't compared this nucleus's calculated couplings with measured ones."], "values": {"sites": {"Ru": {"isomer_shift_mm_per_s": 0.18, "quadrupole_coupling_mm_per_s": 0.25, "Vzz_1e21_V_per_m2": 3.29, "asymmetry": 0.45, "Vzz_axis": "along b"}}}, "structure": {"cell": {"a": 9.469, "b": 2.963, "c": 6.638, "beta": 98.16}, "sites": [["V", "2a", 0, 0, 0], ["V", "4i", 0.1446, 0, 0.4261], ["V", "4i", 0.2852, 0, 0.8582], ["Ru", "4i", 0.4288, 0, 0.286]], "relaxed_in": "r²SCAN", "starting_structure": "a guess, made by putting other elements into another crystal's structure, and relaxing or resizing it with learned potentials"}, "ground_state": {"method": "r²SCAN", "program": "dft", "energy_above_hull_meV_per_atom": 0, "magnetic_order": "none"}, "notes_on_the_results": {"notes": ["By Löwdin's projections, Ru's d orbitals hold 7.34 electrons, and dxy + dx²−y² − (dxz + dyz)/2 − dz² is +0.01, with z along the axis of Vzz. These counts move charge from anions to cations, so they compare only between sites with like neighbours, and to about 0.03 electron. A positive imbalance makes Vzz more positive, but uneven p orbitals, which aren't counted, often outweigh it."]}, "run_times": {"this_property": ["r²SCAN single point with electric field gradients, 2 runs (7 atoms): 16 s (2,160 k-points) and 38 s (4,704 k-points) on 16 vCPUs (AMD EPYC).", "r²SCAN single point (7 atoms, 960 k-points): 34 s on 4 vCPUs (AMD EPYC).", "Together these used 17 vCPU-minutes."]}}